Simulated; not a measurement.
{"formula": "Fr2VCl5", "space_group": "P4/mmm", "property": "magnetic ordering temperature, exchange couplings and magnons", "method": {"name": "r²SCAN+U+rVV10 (U = 1 eV on V) fit to collinear orders' energies, with a classical Monte Carlo", "program": "The DFT code and UppASD 6.0.2", "known_error": "On oxides and fluorides with a U it was mostly too low, and came within a quarter of the measured ordering temperature for 7 of 9 in our first test but only 1 of 11 in a second, where it gave 0.1 to 2 times the measured one, and it was far too high for a ferromagnetic iodide."}, "notes": ["The couplings are from the energies of collinear orders, with the relaxed crystal held. 12 runs were made, in cells of up to 32 atoms. The k-meshes have 15 to 27 points.", "The magnons are from linear spin-wave theory without anisotropy.", "The Curie–Weiss temperature is much rougher than an ordering temperature, and can have the wrong sign where couplings compete.", "A coupling's neighbours are the number of such pairs that an atom of its first site has, on average.", "With the same couplings, quantum spins S would have mean-field and Curie–Weiss temperatures (S + 1)/S times as large as these classical ones.", "With a U the couplings and magnons may still be too strong. Classical spins order too low, which can hide that in the temperature.", "The values leave out spin–orbit coupling.", "The remaining notes are on the crystal's structure and ground state.", "Nearly all the compounds of Fr from which the hull is built are copies of like elements' compounds, so a missing competing phase is likelier than usual.", "In our tests on five chlorides and bromides, the gap in r²SCAN with a U was up to 1.5 eV too narrow.", "r²SCAN+U+rVV10 can choose the wrong magnetic order, or give one to a crystal that really has none."], "caution": "Some of these results are doubtful; see the notes after them.", "values": {"neel_temperature_K": null, "mean_field_temperature_K": 32, "curie_weiss_temperature_K": -32, "model_keeps_the_order": true, "magnon_bandwidth_meV": 8.2, "fastest_magnon_speed_km_per_s": 6.2, "slowest_magnon_speed_km_per_s": 0.92, "mean_spins_with_what_they_induce_μB": {"V": 2.0}, "chief_couplings": [{"pair": "V–V", "distance_Å": 4.99, "neighbours": 2, "spins": "opposed", "J_meV": -4.04}, {"pair": "V–V", "distance_Å": 7.37, "neighbours": 4, "spins": "opposed", "J_meV": -0.04}, {"pair": "V–V", "distance_Å": 8.9, "neighbours": 8, "spins": "parallel", "J_meV": 0.0}]}, "structure": {"cell": {"a": 7.366, "c": 4.987}, "sites": [["Fr", "2e", 0, 0.5, 0.5], ["V", "1a", 0, 0, 0], ["Cl", "1b", 0, 0, 0.5], ["Cl", "4j", 0.2273, 0.2273, 0]], "relaxed_in": "r²SCAN+U+rVV10 (U = 1 eV on V)", "starting_structure": "a guess, made by putting other elements into another crystal's structure, with its cell estimated from like compounds, by learned potentials and a fit to DFT's volumes"}, "ground_state": {"method": "r²SCAN+U+rVV10", "program": "dft", "energy_above_hull_meV_per_atom": 20, "magnetic_order": "antiferromagnetic"}, "notes_on_the_results": {"notes": ["They are fitted to E = −Σ J e·e over pairs of unit vectors, so a positive J favours parallel spins. There are 3 couplings, out to 8.9 Å, which take in those of longer bonds. The fit misses the energies by 0.00 meV per spin, where those energies span 8.2 meV per spin.", "All of one atom's couplings add up to: V +8.25 meV. In such a sum each counts as positive where it favours this order. In the model, parallel spins lie 8.2 meV per spin above this order, with the structure held.", "In the model this order is stable against every small turn, so no spiral, canting or other order lies lower.", "In a classical Monte Carlo (UppASD) it orders at 6.1 K, against 32 K in mean field. Its couplings of over a twentieth of the strongest join the spins only into chains. The Monte Carlo's figure then rests on what little holds the order together, and on the shape of the sample that was simulated, so it isn't given as a value. Whether and where the real crystal orders would also depend on quantum fluctuations and on the anisotropy, which is left out."]}, "run_times": {"this_property": ["r²SCAN+U+rVV10 single point, 8 runs (16 atoms, spin-polarised): from 64 s (3×3×3 k-mesh) to 1.7 min (24 k-points) on 4 vCPUs (Intel Xeon), summing to 11 min.", "r²SCAN+U+rVV10 single point, 4 runs (32 atoms, 15 k-points, spin-polarised): 29 to 85 s each on 16 vCPUs, summing to 3.0 min.", "UppASD, classical Heisenberg Monte Carlo temperature scan with the model's ground state and spin waves (2 spins and 14 couplings per cell, supercells of some thousands of spins): 15 s on 16 vCPUs (Intel Xeon).", "Together these used 94 vCPU-minutes."]}}